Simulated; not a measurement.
{"formula": "FeV2O4", "space_group": "Fd-3m", "property": "the elastic constants, and the bulk, shear and Young's moduli", "method": {"name": "small strains, starting from the crystal as relaxed in PBEsol", "program": "our DFT code", "run_in": "PBEsol", "as_run": ["Our DFT code strained the relaxed crystal, in PBEsol."], "in_general": "The cell is strained slightly along each independent direction, its atoms are relaxed, and the elastic constants are read from the stresses, in the ground state's own method and magnetic order. The moduli are Hill's means for a dense polycrystal at 0 K. They say how a perfect crystal gives at first, and nothing of when it yields or breaks. Our DFT code, VASP or ABINIT gives the forces and stresses, and our own scripts fit the constants to them. Outside our DFT code they also relax the atoms, and they correct VASP's stress for its cutoff.", "caveats": ["The ground state's runs didn't search the filling of the open d or f shell, so a state of lower energy, perhaps with a gap, may have been missed."]}, "notes": ["Our DFT code strained the relaxed crystal, in PBEsol."], "structure": {"origin_choice": 2, "cell": {"a": 8.288}, "sites": [["Fe", "8a", 0.125, 0.125, 0.125], ["V", "16d", 0.5, 0.5, 0.5], ["O", "32e", 0.2585, 0.2585, 0.2585]], "relaxed_in": "PBEsol", "starting_structure": "a measured one from the Crystallography Open Database"}, "values": {"bulk_modulus_in_GPa": 192, "shear_modulus_in_GPa": 46, "Young's_modulus_in_GPa": 127}, "notes_on_the_results": {"notes": ["Elastic constants in GPa (atoms relaxed under strains of about 2%): C₁₁ = 241, C₁₂ = 167, C₄₄ = 52.7.", "A polycrystal, by Hill's mean: bulk modulus 192 GPa, shear modulus 45.7 GPa, Young's modulus 127 GPa, Poisson's ratio 0.39."]}, "run_times": {"this_calculation": ["Our DFT code, PBEsol relaxation in a fixed cell for the elastic constants, 3 runs (14 atoms, 12×12×12 k-mesh, spin-polarised): from 16 s (2 steps) to 4.5 min (5 steps) on 16 vCPUs (AMD EPYC), summing to 6.5 min."]}}